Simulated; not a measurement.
{"formula": "YbPb3", "space_group": "Pm-3m", "property": "plasma frequency and Fermi velocity", "method": {"name": "r²SCAN", "program": "The DFT code and BoltzTraP2 26.3.1", "known_error": "In our tests on 28 metals, its plasma frequencies missed the measured ones by 13% in the median and were mostly too high, most of all in the magnets Fe and FeSn, at 1.7 and 2.6 times the measured."}, "notes": ["The sums over the Fermi surface are at 300 K, without spin–orbit coupling. The plasma frequency is Drude's, unscreened. All electrons are taken to have one mean free path λ, which isn't calculated. Correlations that make electrons heavier are left out.", "The remaining notes are on the crystal's structure and ground state.", "r²SCAN binds trivalent Yb too weakly, by about 0.6 eV for each Yb atom beyond its usual error, and divalent YbCl₂ by 0.4, in our tests against measurement. It also puts Yb's filled 4f levels too high, which narrows the gap of a compound of divalent Yb or closes it."], "caution": "Some of these results are doubtful; see the notes after them.", "structure": {"cell": {"a": 4.866}, "sites": [["Yb", "1a", 0, 0, 0], ["Pb", "3c", 0, 0.5, 0.5]], "relaxed_in": "r²SCAN", "starting_structure": "a measured one from the Crystallography Open Database"}, "values": {"plasma_frequency_eV": 4.36, "rms_fermi_velocity_1e5_m_per_s": 8.31, "resistivity_times_mean_free_path_1e-16_ohm_m2": 23.1}, "ground_state": {"method": "r²SCAN", "program": "dft", "energy_above_hull_meV_per_atom": 0, "magnetic_order": "none"}, "notes_on_the_results": {"notes": ["A check of the slopes at some points suggests that the interpolation makes the plasma frequency about 5% too low.", "The remaining notes are on the crystal's structure and ground state.", "Spin–orbit coupling takes the ground state's density of states at the Fermi level from 0.27 to 0.59 per eV per atom. So large a change may come from a sharp peak, and is then unreliable."]}, "run_times": {"this_property": ["r²SCAN single point with band energies, 10 runs (4 atoms, 500 k-points): from 8 s (bands at 40 k-points) to 24 s (bands at 320 k-points) on 4 vCPUs, summing to 2.9 min.", "r²SCAN single point with band energies, 7 runs (4 atoms, 500 k-points): from 16 s (bands at 1,120 k-points) to 27 s (bands at 2,139 k-points) on 16 vCPUs (AMD EPYC), summing to 2.6 min.", "BoltzTraP2, band interpolation and Boltzmann transport, 6 runs (4 atoms): from 10 s (6 bands, 182 irreducible k-points) to 2.2 min (5 bands, 3,080 irreducible k-points) on 4 vCPUs (AMD EPYC), summing to 3.7 min.", "BoltzTraP2, band interpolation and Boltzmann transport (4 atoms, 6 bands, 8,555 irreducible k-points): 14 min on 32 vCPUs (Intel Xeon).", "Together these used 8.5 vCPU-hours."]}}